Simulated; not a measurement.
{"formula": "C5H14AsNO4", "space_group": "P2_1", "property": "orbital make-up of the electronic states", "method": {"name": "r²SCAN+rVV10, with Löwdin's projections of the states", "program": "our DFT code", "known_error": "In our tests on 61 crystals, our DFT code and VASP agreed within 0.05 eV on a centre and 1 point on a share nine times in ten, but another choice of orbitals often changes a share by 10 to 60% of itself, and typically moves a centre by 0.1 eV, or by 0.3 for an early metal's d and 0.7 for a metal's p."}, "notes": ["Our DFT code projects the states on free atoms' orbitals, made orthogonal by Löwdin's method, and our own script averages over energy, so counts and shares are approximate.", "A shell's centre is the mean energy of the middle 80% of its filled states, over all its element's atoms, and its marks are the means around their 10% and 90% points. Its count includes its share of the bonds, so a formally empty shell has one too.", "What a shell has below the lowest energy that is counted, as in the 2s bands of N, O and F, is left out, so its count can be short.", "Energies are from the valence-band top, and states are counted down to −12 eV, or −17 for As 4s. A shell may have gaps between its marks, so its centre is a mean and needn't be a level. Weight in a distant band can pull a mark far out, and the centre too.", "The shares of the highest filled and the lowest empty state are means over any states that are degenerate with them. Those within 0.3 eV can differ, since a flatter band nearby can outweigh that state.", "The rest of the states lies in shells that aren't named, such as most elements' outer s, or in no orbital, as between the atoms.", "The remaining notes are on the crystal's structure and ground state.", "In a crystal of molecules, the gap in r²SCAN+rVV10 was typically 35 to 45% narrower than by G₀W₀ in our tests."], "values": {"filled_shells": {"C 2p": {"electrons_per_atom": 3.1, "centre_eV": -3.61, "lower_mark_eV": -7.8, "upper_mark_eV": -1.1}, "H 1s": {"electrons_per_atom": 0.6, "centre_eV": -4.44, "lower_mark_eV": -9.3, "upper_mark_eV": -1.2}, "As 4s": {"electrons_per_atom": 0.6, "centre_eV": -8.42, "lower_mark_eV": -9.2, "upper_mark_eV": -5.4}, "As 4p": {"electrons_per_atom": 1.2, "centre_eV": -4.33, "lower_mark_eV": -6.7, "upper_mark_eV": -2.0}, "O 2p": {"electrons_per_atom": 5.0, "centre_eV": -2.12, "lower_mark_eV": -6.4, "upper_mark_eV": -0.2}, "N 2p": {"electrons_per_atom": 3.7, "centre_eV": -5.97, "lower_mark_eV": -9.5, "upper_mark_eV": -1.7}}, "shares_within_0.3_eV_of_the_valence_band_top_percent": {"O 2p": 88, "C 2p": 4, "N 2p": 4, "H 1s": 2, "the rest": 1}, "shares_within_0.3_eV_of_the_conduction_band_bottom_percent": {"H 1s": 25, "As 4s": 25, "O 2p": 21, "C 2p": 4, "As 4p": 1, "N 2p": 1, "the rest": 24}, "shares_of_the_highest_filled_state_percent": {"O 2p": 83, "N 2p": 7, "C 2p": 5, "H 1s": 3, "the rest": 1}, "shares_of_the_lowest_empty_state_percent": {"H 1s": 28, "As 4s": 22, "O 2p": 18, "C 2p": 4, "N 2p": 1, "the rest": 26}}, "structure": {"cell": {"a": 8.544, "b": 6.084, "c": 8.777, "beta": 114.24}, "sites": [["C", "2a", 0.1389, 0, 0.471], ["C", "2a", 0.1586, 0.2001, 0.3768], ["C", "2a", 0.2769, 0.7684, 0.3223], ["C", "2a", 0.2759, 0.8272, 0.491], ["C", "2a", 0.2935, 0.9727, 0.2306], ["H", "2a", 0.0108, 0.9296, 0.4025], ["H", "2a", 0.0358, 0.0484, 0.1448], ["H", "2a", 0.0556, 0.3185, 0.3527], ["H", "2a", 0.157, 0.2593, 0.1363], ["H", "2a", 0.1469, 0.0533, 0.5928], ["H", "2a", 0.1574, 0.684, 0.244], ["H", "2a", 0.2819, 0.2815, 0.4453], ["H", "2a", 0.2546, 0.6809, 0.5521], ["H", "2a", 0.2827, 0.9359, 0.1052], ["H", "2a", 0.3546, 0.8436, 0.8688], ["H", "2a", 0.3823, 0.6569, 0.3364], ["H", "2a", 0.4089, 0.2202, 0.8228], ["H", "2a", 0.4017, 0.8924, 0.5747], ["H", "2a", 0.4153, 0.0574, 0.2986], ["As", "2a", 0.3087, 0.4933, 0.9366], ["O", "2a", 0.14, 0.3951, 0.9613], ["O", "2a", 0.2502, 0.7537, 0.8561], ["O", "2a", 0.3417, 0.3596, 0.7781], ["O", "2a", 0.4913, 0.4965, 0.1097], ["N", "2a", 0.1528, 0.1292, 0.2123]], "relaxed_in": "r²SCAN+rVV10", "starting_structure": "a measured one from the Crystallography Open Database"}, "ground_state": {"method": "r²SCAN+rVV10", "program": "our DFT code", "energy_above_hull_meV_per_atom": 100, "magnetic_order": "none"}, "notes_on_the_results": {"notes": ["The remaining notes are on the crystal's structure and ground state.", "Its volume ends 8% smaller than in the measured structure from which it began. The calculation leaves out thermal and zero-point expansion."]}, "run_times": {"this_property": ["Our DFT code, r²SCAN+rVV10 single point with density of states (50 atoms, 48 k-points, 441-point k-mesh for the density of states): 1.7 min on 16 vCPUs (AMD EPYC)."]}}